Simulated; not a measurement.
{"material": "amorphous SiO₂/largely crystalline HfO₂ with an oxide layer of 50% Po and 50% Ta", "family": "dipole layers between amorphous silica and largely crystalline hafnia", "design": {"dopant": "Po", "codopant": "Ta", "share": 50}, "added_cations_1e14_per_cm2": {"Po": 3.63, "Ta": 3.63}, "method": "Learned potentials made this structure. NEP89 quenched the two films, and PET-MAD relaxed them, and then, with every mass set to 25 u, melted the middle of the stack at 5000 K, held it at 3200 K for 4.5 ps, cooled it to 1400 K in 9 ps and then to 100 K, and relaxed it. r²SCAN in our DFT code at 500 eV (PAW, Γ point, dipole correction) then relaxed it for up to 12 steps, towards 0.12 eV/Å. Atoms tagged 0 stayed where the potentials put them, and those tagged 2 moved as one body. The undoped stacks' and crystalline oxides' values were calculated beforehand in our DFT code, with the same PAW files. A threshold shift is the vacuum step of a blank, which is the same stack with a layer of HfO₂, less this stack's.", "check_against_measurements": {"summary": "This method missed its check against measured shifts twice. At first, against the stack with no layer, only three of La, Al, Y, Mg and Sc had the right sign, where four were asked. The blank was brought in after that, and Ti, Ta, Sr and three lanthanides were tried, the last with Y standing in for them in the melt. Differences between layers were then 0.32 V off (root mean square), where 0.25 was allowed and predicting no change gives 0.44. Against the blank, ten of the 11 shifts were too negative, and two of the three measured as positive weren't reproduced. The most negative shift was about twice the largest reported for it, and for the four new elements with negative measured shifts, differences were no better than predicting none. So the check supports a large change's direction, and not its size. Most measured doses are unknown, and two values are inferred from abstracts. The other elements, and the gap, thickness and energy, are unchecked.", "properties": {"threshold shift": {"bar": "missed, with differences between layers 0.32 V off, where 0.25 was allowed and predicting no change gives 0.44, and two of three measured positive shifts not reproduced", "least_change_taken_as_resolved": "0.75 V"}}}, "limits": "There is no silicon channel, gate metal or fixed charge, and the layer was put at the interface by hand. The potentials have no explicit long-range electrostatics. PET-MAD's energies favour large dipoles more than r²SCAN's do, so it probably exaggerates differences between layers. The slab's free faces can set its gap. The melt's height is fixed by an assumed volume for each oxide, which the added thickness mostly repeats.", "zero_of_the_shifts": "The blank only adds HfO₂ to HfO₂, which should shift nothing, yet its vacuum step lies 0.26 ± 0.05 V from that of the stack with no layer, for an unknown cause. So the zero of these shifts is unsure by about that much, and those from the blank were mostly more negative than the measured ones.", "cells": 125, "threshold_shift_V": {"mean": -0.796, "standard_error": 0.076}, "added_thickness_angstrom": {"mean": 3.222, "standard_error": 0.025}, "slab_gap_r2SCAN_plus_HSE06_opening_eV": {"mean": 3.744, "standard_error": 0.068}, "energy_per_cation_from_crystalline_oxide_eV": {"mean": 0.084, "standard_error": 0.032}, "single_cells_shifts_V": [-0.93, -0.34, -0.77, 0.15, -0.94, -0.5, -0.8, -0.48, -2.41, -1.92, -1.71, -1.29, -1.68, -0.03, -1.0, 0.54, -1.47, -0.4, -0.46, 0.1, -1.0, -1.36, -2.6, -0.9, 0.15, -1.03, 0.36, -0.78, -2.87, -0.94, -1.16, -1.99, -0.52, -0.51, 0.05, -1.2, -1.37, -0.74, -0.75, -0.82, 0.15, -0.3, 0.01, -1.23, 0.38, -2.8, -1.44, -0.64, -0.88, -2.51, -2.46, -1.37, -1.1, -0.02, -0.68, -0.55, -0.16, 2.37, -0.48, -0.88, -1.23, -1.18, -1.37, -0.7, -0.3, 0.38, -1.15, 0.22, -1.84, -1.62, 0.34, 0.09, -0.57, -0.94, -0.49, -0.16, -0.37, -0.23, -1.38, -0.47, -0.71, -1.52, -1.24, -1.0, -0.49, -0.11, -1.98, 0.47, -0.08, -0.92, -0.03, -1.02, -0.05, -0.69, -2.27, -1.2, -1.76, -3.26, -0.7, -0.19, 0.14, -0.1, 0.17, -2.16, -1.16, -1.05, -1.4, -1.77, -0.65, -1.01, -0.75, -0.22, -1.2, -0.72, -0.45, -0.48, 1.03, -1.97, -0.26, 0.66, -1.27, -1.39, -0.52, -0.62, 0.21], "report": "Means over 125 cells, each ± its standard error. Of its oxygens, 36% also bind Si and 41% Hf. Its depths have a standard deviation of 2.1 Å.\nTa: effective coordination number 5.0, with Ta–O bonds of 1.94 Å. Of its oxygens, 19% also bind Si and 62% Hf. Its depths have a standard deviation of 1.8 Å.\nAgainst the stack with no layer, Si–O–Si bridges change by −1.6 ± 0.2 a cell, and oxygens on just one Si by +3.3 ± 0.4. Against the blank, whose HfO₂ itself opens about two bridges, they change by +0.5 ± 0.2 and −0.8 ± 0.4.\nThickness added to the stack with no layer: +3.22 ± 0.03 Å. The melt was held 3.13 Å taller, by an assumed 43.2 Å³ for each added cation with its oxygen, so this thickness mostly repeats an input.\nGap of the whole slab: 3.74 ± 0.07 eV, against 5.09 in the blank. It is r²SCAN's mean of 2.74 eV, plus the 1.01 eV that HSE06 adds in 4 of the cells.\nIn r²SCAN the highest filled state lies 94% on O, with 47% in the two unmelted outer layers. In r²SCAN the lowest empty state lies 45% on O, 44% on Po, 7% on Ta, with 1% in the two unmelted outer layers. A state's shares are as our DFT code divides it among the atoms, and another division would give other shares.\nEnergy to take in a cation from PoO₂ (space group 225, relaxed in r²SCAN in VASP) and Ta₂O₅ (space group 15, relaxed in r²SCAN in VASP): +0.08 ± 0.03 eV. It includes what the fast quench leaves in the glass.\nr²SCAN's root mean square force on the melted atoms was 0.42 eV/Å before it relaxed them. The largest force left in a cell has a median of 0.18 eV/Å, and is at most 2.43.", "run_times": ["melt and quench of 2 cells with the learned potential PET-MAD, 64 runs (170 atoms): 2,126 to 9,686 s each on 4 vCPUs (AMD EPYC, Intel Xeon).", "r²SCAN relaxation in our DFT code, 126 runs (170 atoms): 477 to 2,727 s each on 16 vCPUs (AMD EPYC, Intel Xeon).", "HSE06 single point in our DFT code, 4 runs (170 atoms): 732 to 1,342 s each on 16 vCPUs (AMD EPYC, Intel Xeon)."]}